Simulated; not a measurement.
{"formula": "FePt3", "space_group": "Pm-3m", "property": "relaxed structure and ground state", "method": {"name": "OFR2", "program": "VASP 6.6.1", "in_general": "The crystal is relaxed with density functional theory in VASP, a plane-wave PAW code, using OFR2, a meta-GGA functional that takes the density's Laplacian in place of the orbitals' kinetic energy, with spin. DFT starts from a learned potential's guess (PET-MAD or PET-OMat) where that lies near the starting structure, and from the starting structure too where the guess goes far. A few collinear magnetic orders are tried wherever a moment survives, and the relaxation keeps the starting symmetry unless such an order lowers it. All this is at 0 K, for perfectly ordered crystals, without zero-point energy, spin–orbit coupling, a Hubbard U or long-range dispersion forces. VASP gives the energies, forces and stresses, and our own optimiser moves the atoms and the cell, with the stress corrected for the finite cutoff. In our tests 14 of 17 magnets with up to four atoms gave a result, for 4 to 38 core-hours each, and most larger ones hadn't after three hours on 16 CPUs. Its stress missed its energy's slope by enough to move the volumes of elemental H, Mn and Fe by 4 to 5%, and its forces on Zr were noisy by up to 0.08 eV/Å. Two elements that it doesn't take here converged in it to energies that seem too low by over 0.1 eV per atom, and a compound could do the same.", "caveats": ["In our tests this functional took one or more elements, which it isn't run on, to energies that seem too low by over 0.1 eV per atom. A compound could do the same."]}, "values": {"volume_Å3_per_atom": 14.42, "density_g_per_cm3": 18.46, "formation_energy_eV_per_atom": -0.218, "band_gap_eV": 0.0, "magnetic_order": "antiferromagnetic", "net_spin_moment_μB_per_formula_unit": 0.0, "largest_atomic_spin_moment_μB": 3.4}, "structure": {"cell": {"a": 3.863}, "sites": [["Fe", "1a", 0, 0, 0], ["Pt", "3c", 0, 0.5, 0.5]], "relaxed_in": "OFR2", "starting_structure": "a measured one from the Crystallography Open Database", "before_relaxation": {"space_group": "Pm-3m", "cell": {"a": 3.864}, "sites": [["Fe", "1a", 0, 0, 0], ["Pt", "3c", 0, 0.5, 0.5]]}}, "measured": ["Measured at an unlisted temperature: a = 3.864 Å (The Canadian Mineralogist 13, 117, 1975; COD 9013737). The relaxed volume is 0.1% smaller."], "notes_on_the_results": {"notes": ["Relaxed FePt₃: space group Pm-3m, 4 atoms in the primitive cell, 14.42 Å³ per atom, 18.46 g/cm³", "Neighbours: Fe has 12 Pt at 2.73 Å [cuboctahedron]. Pt has 4 Fe at 2.73 Å and 8 Pt at 2.73 Å [cuboctahedron]. The shortest Fe–Fe distance is 3.86 Å.", "Formation energy: −0.218 eV per atom, from ferromagnetic bcc Fe (space group Im-3m) and fcc Pt (space group Fm-3m).", "Magnetism: antiferromagnetic, with no net moment. Spins are opposed in 1/3 of the Fe–Fe pairs at 3.86 Å and in 2/3 at 5.46 Å. The spins form alternating (100) layers, 3.9 Å apart. The moments within atomic spheres, whose radii are about 0.4 of each atom's shortest bond and so grow with it, are Fe ±3.40; Pt ±0.15 and 0.00 μB.", "This is the lowest state found from six collinear starts. On the structure relaxed from parallel spins, rougher runs with fewer k-points give the states these energies in meV per Fe, by the share of Fe–Fe pairs that are opposed: this order (1/3 at 3.87 Å), −80; 2/3 at 3.87 Å, −77; parallel, 0; all at 3.87 Å, +28. With each relaxed and with the full k-points, this state lies 74 meV per Fe below parallel spins. The list leaves out the state without moments, which lies at +1317.", "This order strains the crystal by up to 0.7%, which is averaged out in the structure above.", "Band gap (OFR2): none, so it is a metal. The density of states at the Fermi level, averaged over about 0.1 eV, is 0.82 per eV per atom."]}, "run_times": {"this_calculation": ["VASP, OFR2 single point, 9 runs (light settings): from 68 s (4 atoms, 500 k-points) to 5.5 min (8 atoms, 216 k-points, spin-polarised) on 4 vCPUs (AMD EPYC), summing to 29 min.", "VASP, OFR2 single point (8 atoms, 384 k-points, spin-polarised): 4.0 min on 16 vCPUs (Intel Xeon).", "The learned potential PET-OMat, finite-difference Hessian to precondition DFT's relaxation, 4 runs: from 8 s (4 atoms) to 9 s (8 atoms) on 4 vCPUs (AMD EPYC), summing to 34 s.", "VASP, OFR2 relaxation, 4 runs (spin-polarised, 3 steps): from 3.5 min (4 atoms, 500 k-points) to 12 min (8 atoms, 384 k-points) on 16 vCPUs, summing to 26 min.", "VASP, OFR2 single point with band energies, 2 runs (8 atoms, 384 k-points, bands at 121 k-points, spin-polarised): 8.3 to 8.5 min each on 16 vCPUs (AMD EPYC).", "Together these used 15 vCPU-hours."]}}